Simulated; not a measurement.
{"formula": "As2Se3", "space_group": "P2_1/c", "property": "a dopant's or impurity's charge states, levels and formation energy", "of": {"defect": "C on As's site", "site": ["As", "4e", 0.3747, 0.1973, 0.7645]}, "series": ["Guests on As's site in As2Se3 (P2_1/c)", "C on As's site in different crystals"], "results": {"r²SCAN+rVV10": {"method": {"name": "r²SCAN+rVV10 supercell at one k-point, searched from several starting structures in PBEsol, corrected for its size, and set against HSE06's band edges, with the energies of the states that are stable or nearly so from a larger supercell of 120 atoms at four k-points", "program": "VASP 6.6.1 for the supercells and the alignment of the band edges, and our DFT code for the host's permittivities, gap in HSE06 and competing phases, with our own scripts for the search, the relaxations and the size correction", "known_error": "As it's run here, 23 levels of single acceptors were 0.20 eV from measured ones on average, or 48% of their mean depth, and mostly too deep. It gave no value for 1 more, which may be the harder ones. The tests of the method as it's run here weren't blind: the calculation, and our rules for which values count, were refined after results on those cases had been seen, though nothing was fitted to them. With earlier builds and no larger supercell, a blind test missed our pass mark on 15 acceptors, whose depths were 0.20 eV from measured ones on average (75% of the mean depth), and mostly too large. Formation energies were checked only for 8 interstitial 3d metals in Si, and were 0.43 eV (16%) from measured ones on average, and mostly too low.", "formation_energies": "They are VASP's, all raised by 0.04 eV, which is our DFT code's difference from it on single points at a charge of 0, each with its own elements. That is because VASP's PAW files here are lighter."}, "values": {"host_band_gap_in_HSE06_eV": 2.0, "stable_charges": [1, 0, -1], "transition_levels": [{"charges": "+1/0", "above_valence_band_eV": 0.56, "below_conduction_band_eV": 1.43}, {"charges": "0/-1", "above_valence_band_eV": 1.41, "below_conduction_band_eV": 0.59}], "formation_energy_with_fermi_level_at_valence_band_top_eV": {"+1": 2.26, "0": 2.82, "-1": 4.22}, "formation_energy_with_fermi_level_in_mid_gap_eV": 2.82, "growth_for_these_energies": {"favours_the_defect": "most", "chemical_potentials_from_elements_at_0_K_eV": {"C": 0.0, "As": -0.34}, "in_equilibrium_with": ["elemental C", "elemental Se"]}, "unpaired_electrons": {"+1": 0, "0": 1, "-1": 0}, "capture_of_a_carrier": {"check_of_the_relaxation_energy": {"method": "r²SCAN+rVV10 in VASP, on its own structures, corrected for each cell's size", "in_the_first_supercell_at_one_k_point_eV": 0.16, "in_120_atoms_with_four_k_points_eV": 0.15}, "charge_before": -1, "captures": "hole", "zero_phonon_line_eV": 1.41, "relaxation_energy_eV": 0.16, "mean_phonon_energy_meV": 33, "huang_rhys_factor": null, "classical_barrier_to_nonradiative_capture_eV": 2.42, "emission_peak_if_radiative_eV": 1.24, "emission_width_at_300_K_eV": 0.23}}, "bader_charges": {"method": "Bader's partition of r²SCAN+rVV10's density in our DFT code, on VASP's structures and spins, in units of e. They are usually much smaller than formal charges.", "by_the_cell's_charge": {"+1": {"guest": -0.63, "atom_that_it_replaces": 0.55, "nearest_neighbours": [{"element": "Se", "count": 3, "mean_charge": 0.13, "in_the_perfect_crystal": -0.36}]}, "0": {"guest": -0.65, "atom_that_it_replaces": 0.55, "nearest_neighbours": [{"element": "Se", "count": 3, "mean_charge": 0.06, "in_the_perfect_crystal": -0.36}]}, "−1": {"guest": -0.75, "atom_that_it_replaces": 0.55, "nearest_neighbours": [{"element": "Se", "count": 3, "mean_charge": 0.04, "in_the_perfect_crystal": -0.36}]}}}, "second_code": {"method": "Our DFT code repeated the stable states in r²SCAN+rVV10 as single points on VASP's structures and spins, with its own PAW files and its own energies of the elements. It then searched each for a lower electronic state, with the spin free and the atoms held. The structures, the band edges, any change in a larger supercell and any hydrogen-like estimate are taken from the first calculation, so those aren't checked.", "levels_above_valence_band": {"(+1/0)": {"VASP_eV": 0.56, "dft_eV": 0.57, "difference_as_percent_of_the_gap": 0.5}, "(0/−1)": {"VASP_eV": 1.41, "dft_eV": 1.41, "difference_as_percent_of_the_gap": 0.4}}, "formation_energy_from_the_elements_in_mid_gap": {"VASP_eV": 3.12, "dft_eV": 3.16, "difference_as_percent": 1.2}, "search_by_charge": {"+1": "It found no state more than 0.05 eV lower.", "0": "It found no state more than 0.05 eV lower.", "−1": "It found no state more than 0.05 eV lower."}}, "g0w0": {"method": "Our DFT code ran G₀W₀ from r²SCAN, without spin–orbit coupling, on the host's own cell, with a k-mesh of 4×2×2, and on the defect's closed shells, with the supercell's 60 sites and one k-point. A closed shell's quasiparticle gives the level with the atoms held, and our own code corrects that for the cell's size, taking its charge as a point. VASP's energy of the relaxation that follows is added where an electron leaves, and subtracted where one arrives. A level that takes several electrons at once is the mean of its steps. These levels weren't converged in the cell's size or checked against measurements, and a d or f level can depend strongly on the functional from which G₀W₀ starts.", "host's_gap_eV": 2.13, "levels": {"(+1/0)": {"r²SCAN+rVV10's_level_as_percent_of_HSE06's_gap": 28, "G₀W₀'s_level_above_its_valence_band_eV": 0.69, "as_percent_of_its_gap": 32, "steps": [{"from_charge": 1, "to_charge": 0, "G₀W₀'s_level_with_the_atoms_held_eV": 1.0, "r²SCAN+rVV10's_relaxation_energy_eV": 0.34, "change_in_a_larger_supercell_eV": 0.03}]}, "(0/−1)": {"r²SCAN+rVV10's_level_as_percent_of_HSE06's_gap": 70, "G₀W₀'s_level_above_its_valence_band_eV": 1.53, "as_percent_of_its_gap": 72, "steps": [{"from_charge": -1, "to_charge": 0, "G₀W₀'s_level_with_the_atoms_held_eV": 1.4, "r²SCAN+rVV10's_relaxation_energy_eV": 0.16, "change_in_a_larger_supercell_eV": -0.03}]}}}}, "HSE06": {"method": {"name": "HSE06 supercell at one k-point, with the atoms relaxed from where r²SCAN+rVV10 left them after a search in PBEsol, and corrected for its size, with r²SCAN+rVV10's changes of energy in a larger supercell of 120 atoms at four k-points", "program": "Our DFT code, after the semilocal runs in VASP 6.6.1, with our own scripts for the search, the relaxations and the size correction", "known_error": "As it's run here, 22 levels of single acceptors were 0.12 eV from measured ones on average, or 29% of their mean depth. It gave no value for 2 more, which may be the harder ones. The tests of the method as it's run here weren't blind: the calculation, and our rules for which values count, were refined after results on those cases had been seen, though nothing was fitted to them."}, "values": {"host_band_gap_eV": 2.04, "stable_charges": [1, 0, -1], "transition_levels": [{"charges": "+1/0", "above_valence_band_eV": 0.58, "below_conduction_band_eV": 1.46}, {"charges": "0/-1", "above_valence_band_eV": 1.49, "below_conduction_band_eV": 0.55}]}}, "DD-RSH-CAM": {"method": {"name": "DD-RSH-CAM supercell at one k-point, with the atoms relaxed from where r²SCAN+rVV10 left them after a search in PBEsol, and corrected for its size, with r²SCAN+rVV10's changes of energy in a larger supercell of 120 atoms at four k-points", "program": "Our DFT code, after the semilocal runs in VASP 6.6.1, with our own scripts for the search, the relaxations and the size correction", "known_error": "As it's run here, 20 levels of single acceptors were 0.53 eV from measured ones on average, or 122% of their mean depth, and mostly too deep. We count that as a miss. It gave no value for 4 more, which may be the harder ones. The tests of the method as it's run here weren't blind: the calculation, and our rules for which values count, were refined after results on those cases had been seen, though nothing was fitted to them."}, "values": {"host_band_gap_eV": 2.16, "stable_charges": [1, 0, -1], "transition_levels": [{"charges": "+1/0", "above_valence_band_eV": 0.63, "below_conduction_band_eV": 1.52}, {"charges": "0/-1", "above_valence_band_eV": 1.59, "below_conduction_band_eV": 0.57}]}}}, "formation_energy_from_the_elements_in_mid_gap": {"about": "The guest comes from its element at 0 K, and any atom that it replaces returns to its own, so no compound limits their chemical potentials. The Fermi level is in the middle of HSE06's gap, and each method has its own lowest charge there. The elements have r²SCAN's structures and magnetic orders in each method, but for weak moments and moves worth under 0.05 eV, and any change that r²SCAN found in a larger supercell is added in each. Unless it's noted otherwise, the r²SCAN and rev-vdW-DF2 values are VASP's, shifted by our DFT code's difference from it on single points in r²SCAN. The HSE06 value comes from the same code and supercells as its levels, with no dispersion forces. The rev-vdW-DF2 value comes from single points in VASP on r²SCAN's structures and spins, at each charge within 0.5 eV of the lowest in r²SCAN. HSE06's and rev-vdW-DF2's formation energies haven't been checked against measurements.", "r²SCAN+rVV10": {"program": "VASP, shifted towards our DFT code", "charge": 0, "energy_eV": 3.16}, "HSE06": {"program": "our DFT code", "charge": 0, "energy_eV": 3.17, "by_charge_with_fermi_level_at_valence_band_top_eV": {"+1": 2.59, "0": 3.17, "−1": 4.65}}, "rev-vdW-DF2": {"program": "VASP, shifted towards our DFT code", "charge": 0, "energy_eV": 3.18}, "agreement": {"on_the_sign": "they agree", "spread_eV": 0.02, "spread_as_percent_of_the_mean_size": 1}}, "explaining_quantities": {"about": "These are for the first supercell, and the charges that came out stable, except those whose energy is only an estimate. Each functional relaxes from the last one's structure, and stops once it's predicted to gain under 8 meV more (16 in r²SCAN, after its first step), so distances may be a few hundredths of an Å off its own minimum, or still the last one's. One k-point can split bonds that should be equal, by as much as 6% for a soft centre in a narrow gap, and so a splitting of that size doesn't show a real distortion. A guest's move off its site may be false too. Orbitals are Kohn–Sham ones at the supercell's one k-point, which misses the band edges, and count from that functional's own valence-band top with no correction for the cell's charge, so they aren't transition levels. The nearest atoms needn't all be bonded.", "host_band_edges_on_r²SCAN+rVV10's_structure_with_the_mean_potentials_aligned": {"r²SCAN+rVV10": {"valence_band_top_eV": 0.0, "conduction_band_bottom_eV": 1.48}, "HSE06": {"valence_band_top_eV": -0.25, "conduction_band_bottom_eV": 1.75}}, "host_static_permittivity_in_r²SCAN_principal_values": [7.4, 12.0, 14.9], "r²SCAN+rVV10": {"moments_and_shares": "within VASP's atomic spheres", "nearest_atoms_of_the_replaced_atom_Å": {"Se": [2.41, 2.42, 2.44]}, "by_charge": {"+1": {"nearest_atoms_Å": {"Se": [1.85, 1.87, 1.88]}, "guest_off_its_site_Å": 0.93, "largest_move_of_a_host_atom_Å": 0.47, "the_cell's_moment_μB": 0, "highest_filled_orbital": {"eV": -0.17, "percent_on_the_guest": 0}, "lowest_empty_orbital": {"eV": 0.68, "percent_on_the_guest": 25}}, "0": {"nearest_atoms_Å": {"Se": [1.87, 1.88, 1.91]}, "guest_off_its_site_Å": 1.02, "largest_move_of_a_host_atom_Å": 0.46, "the_cell's_moment_μB": 1, "moment_on_the_guest_μB": 0.31, "highest_filled_orbital": {"eV": 0.32, "percent_on_the_guest": 24}, "lowest_empty_orbital": {"eV": 1.19, "percent_on_the_guest": 24}}, "-1": {"nearest_atoms_Å": {"Se": [1.83, 1.88, 1.91]}, "guest_off_its_site_Å": 1.06, "largest_move_of_a_host_atom_Å": 0.45, "the_cell's_moment_μB": 0, "highest_filled_orbital": {"eV": 0.94, "percent_on_the_guest": 25}, "lowest_empty_orbital": {"eV": 1.6, "percent_on_the_guest": 0}}}}, "HSE06": {"moments_and_shares": "Hirshfeld's and Voronoi's, in our DFT code", "nearest_atoms_of_the_replaced_atom_Å": {"Se": [2.4, 2.41, 2.43]}, "by_charge": {"+1": {"nearest_atoms_Å": {"Se": [1.84, 1.85, 1.86]}, "guest_off_its_site_Å": 0.93, "largest_move_of_a_host_atom_Å": 0.49, "the_cell's_moment_μB": 0, "highest_filled_orbital": {"eV": -0.19, "percent_on_the_guest": 0}, "lowest_empty_orbital": {"eV": 1.17, "percent_on_the_guest": 25}}, "0": {"nearest_atoms_Å": {"Se": [1.87, 1.88, 1.89]}, "guest_off_its_site_Å": 0.99, "largest_move_of_a_host_atom_Å": 0.45, "the_cell's_moment_μB": 1, "moment_on_the_guest_μB": 0.43, "highest_filled_orbital": {"eV": 0.33, "percent_on_the_guest": 24}, "lowest_empty_orbital": {"eV": 1.67, "percent_on_the_guest": 28}}, "-1": {"nearest_atoms_Å": {"Se": [1.82, 1.86, 1.9]}, "guest_off_its_site_Å": 1.07, "largest_move_of_a_host_atom_Å": 0.46, "the_cell's_moment_μB": 0, "highest_filled_orbital": {"eV": 1.06, "percent_on_the_guest": 26}, "lowest_empty_orbital": {"eV": 2.18, "percent_on_the_guest": 0}}}}, "DD-RSH-CAM": {"moments_and_shares": "Hirshfeld's and Voronoi's, in our DFT code", "nearest_atoms_of_the_replaced_atom_Å": {"Se": [2.4, 2.41, 2.43]}, "by_charge": {"+1": {"nearest_atoms_Å": {"Se": [1.84, 1.85, 1.86]}, "guest_off_its_site_Å": 0.93, "largest_move_of_a_host_atom_Å": 0.49, "the_cell's_moment_μB": 0, "highest_filled_orbital": {"eV": -0.19, "percent_on_the_guest": 0}, "lowest_empty_orbital": {"eV": 1.32, "percent_on_the_guest": 25}}, "0": {"nearest_atoms_Å": {"Se": [1.87, 1.88, 1.88]}, "guest_off_its_site_Å": 0.95, "largest_move_of_a_host_atom_Å": 0.44, "the_cell's_moment_μB": 1, "moment_on_the_guest_μB": 0.46, "highest_filled_orbital": {"eV": 0.28, "percent_on_the_guest": 23}, "lowest_empty_orbital": {"eV": 1.87, "percent_on_the_guest": 28}}, "-1": {"nearest_atoms_Å": {"Se": [1.82, 1.86, 1.9]}, "guest_off_its_site_Å": 1.07, "largest_move_of_a_host_atom_Å": 0.46, "the_cell's_moment_μB": 0, "highest_filled_orbital": {"eV": 1.05, "percent_on_the_guest": 26}, "lowest_empty_orbital": {"eV": 2.31, "percent_on_the_guest": 0}}}}}, "structure": {"host": {"relaxed_in": "r²SCAN+rVV10", "relaxed_by": "our DFT code", "cell": {"a": 4.322, "b": 9.996, "c": 12.807, "beta": 109.2}, "sites": [["As", "4e", 0.108, 0.1757, 0.4892], ["As", "4e", 0.3747, 0.1973, 0.7645], ["Se", "4e", 0.1281, 0.6193, 0.5974], ["Se", "4e", 0.3178, 0.0911, 0.3468], ["Se", "4e", 0.4401, 0.702, 0.3782]], "starting_structure": "a measured one from the Crystallography Open Database"}, "defect_in_r²SCAN+rVV10": {"supercell_vectors_Å": [[0.0, 9.996, 0.0], [0.104, 0.0, 12.094], [12.967, 0.0, 0.006]], "the_16_nearest_atoms_from_the_guest_by_charge_Å": {"+1": [["Se", 0.67, -0.09, -1.72], ["Se", -1.14, 1.38, 0.53], ["Se", 0.78, -1.16, 1.25], ["As", 1.67, 0.71, 2.62], ["As", -2.62, 0.52, 2.4], ["Se", 3.25, 1.45, 0.91], ["Se", -3.15, -1.54, 1.37], ["As", 3.8, -0.67, -0.14], ["As", -1.0, -0.97, -3.63], ["Se", -3.5, 0.27, -1.94], ["Se", 1.18, -3.58, -1.52], ["Se", -0.9, 3.5, -2.21], ["Se", -1.25, -0.57, 4.08], ["As", 0.64, 4.29, -0.52], ["Se", -1.33, 1.22, -4.55], ["Se", -0.81, -4.69, 1.17]], "0": [["Se", 0.74, 0.29, -1.7], ["Se", 0.7, -1.25, 1.22], ["Se", -1.15, 1.37, 0.65], ["As", 1.64, 0.55, 2.62], ["As", -0.73, -1.0, -3.38], ["As", -2.6, 0.47, 2.45], ["Se", 3.23, 1.37, 0.95], ["As", 3.75, -0.72, -0.14], ["Se", -3.21, -1.56, 1.39], ["Se", -3.5, 0.22, -1.92], ["Se", 1.15, -3.61, -1.55], ["Se", -0.97, 3.47, -2.25], ["As", 0.57, 4.26, -0.55], ["Se", -1.25, -0.71, 4.12], ["Se", -1.28, 1.05, -4.5], ["As", 0.54, 4.04, 2.76]], "-1": [["Se", 0.74, 0.34, -1.64], ["Se", 0.69, -1.26, 1.21], ["Se", -1.14, 1.37, 0.69], ["As", 1.71, 0.5, 2.57], ["As", -2.63, 0.44, 2.38], ["Se", 3.25, 1.35, 0.89], ["As", -0.61, -1.07, -3.46], ["As", 3.68, -0.75, -0.21], ["Se", -3.21, -1.6, 1.3], ["Se", -3.5, 0.19, -1.99], ["Se", 1.14, -3.68, -1.6], ["Se", -0.98, 3.42, -2.33], ["As", 0.55, 4.18, -0.63], ["Se", -1.29, -0.76, 4.05], ["As", 0.51, 3.95, 2.68], ["Se", -1.26, 0.94, -4.58]]}}}, "notes": {"on all the methods": ["Charges from +1 to −1 were calculated, in a supercell of 60 atoms whose images lie 10.0 Å apart. There, at one mean-value k-point, away from Γ, VASP relaxed 41 defect structures with PBEsol, and then, with r²SCAN+rVV10, the best at each charge that the defect held. A relaxation stops, often at its first step in the second functional, once it is predicted to gain under 4 meV more in the first or 8 meV in the second (16 after its first step), and that gain is counted. One that runs out of steps may have up to 50 meV left. The size correction (after Kumagai and Oba) uses a static permittivity of 7.4 to 14.9 by axis. Of the structures in PBEsol, 20 began from random distortions on the reported site, at charges of +1, 0 and −1, and one of these came to no usable end. Where PBEsol left other forms near the best there, the lowest few were relaxed in r²SCAN+rVV10 too. That stage found no clearly lower state that is counted. Each of two sites of As had its own search through the charges. The numbers here are for the site As2, on which the defect costs least in r²SCAN+rVV10, to within 0.05 eV, at a charge of 0.", "The levels on the other site are only for information, and are from r²SCAN+rVV10's energies in the first supercell, counted from HSE06's valence-band top. On As1 it costs 0.14 eV more in mid-gap, and has (+1/0) at 0.62 eV; (0/−1) at 1.42 eV.", "Only the nearest neighbours are listed, so longer bonds may be left out.", "An element's sites are numbered in the order in which the structure lists them.", "Every value leaves out spin–orbit coupling, which in r²SCAN+rVV10 hardly changes the host's gap.", "The host was relaxed with its symmetry kept. On a coarser k-mesh that both codes took, VASP's gap with the supercell's PAW files differs from our DFT code's in HSE06 by −0.006 eV (−0.3%), and in DD-RSH-CAM by +0.011 eV (+0.5%).", "DD-RSH-CAM's share of exact exchange comes from the electronic permittivity in r²SCAN, and wasn't made self-consistent. Fitted to the screening in the random-phase approximation on r²SCAN's bands, its inverse range is 1.20 Å⁻¹.", "The search can still miss a lower structure. In 91 settled defects of a random sample, twelve further random starting structures at each charge that they held lowered the least energy at some Fermi level by over 0.1 eV in 11, in r²SCAN's first supercell. The median of those falls was 0.4 eV (17% of the gap), and the largest 1.9 eV. Counting unstable charges too, 27 of 424 states fell by over 0.1 eV. This record's values include no such further random structures.", "To scale any error here, 0.1 eV is 5% of this crystal's gap in HSE06. The tests and other runs of ours that the methods' notes cite mostly used earlier builds of the programs."], "on r²SCAN+rVV10": ["Aligned by the mean electrostatic potential, HSE06's valence-band top lies 0.25 eV below r²SCAN+rVV10's, and its conduction-band bottom 0.26 eV above r²SCAN+rVV10's, whose gap is 1.48 eV with the supercell's settings. Unless it is said below, a deep level stays put while those edges move, so its depth changes by that edge's shift.", "With r²SCAN+rVV10, VASP also relaxed the states that are stable or nearly so in a larger supercell, of 120 atoms whose images lie 15.7 Å apart, and corrected them likewise. That changed their energies by −0.04 eV at +1, −0.01 eV at 0, +0.06 eV at 0 with the hole trapped and −0.04 eV at −1. In that cell they and the perfect crystal were last relaxed with four k-points in place of one, which by itself changed their energies by up to 0.03 eV, except that a state with a trapped or a widely spread carrier kept one, and takes that change from a state without it. The results include those changes, while the structures and the relaxation that follows a capture are the first cell's. Any other charge takes the change of the nearest one that was repeated without a trapped carrier. Counting from the valence-band top, the first cell alone gave (+1/0) at 0.53 eV; (0/−1) at 1.43 eV.", "At a charge of −1, it has 3 Se at 1.83 to 1.91 Å, where As had 3 Se at 2.41 to 2.44 Å, and lies 1.1 Å off the site. At a charge of 0, with one unpaired electron and 51% of the atoms' spin on one C, it has 3 Se at 1.87 to 1.91 Å, where As had 3 Se at 2.41 to 2.44 Å, and lies 1.0 Å off the site. At a charge of +1, it has 3 Se at 1.85 to 1.88 Å, where As had 3 Se at 2.41 to 2.44 Å, and lies 0.9 Å off the site.", "At a charge of −1 the defect can capture a hole from the valence-band top, which frees 1.41 eV. The atoms then move, by 3.4 amu^½ Å in mass-weighted distance, and give 0.16 eV to phonons, so the emission peaks at 1.24 eV. Of that relaxation, 0.03 eV is the correction for the cell's size, mostly for the ions' polarisation beyond it. The motion and its forces are only those within the cell. By the forces that set off that motion, the phonons' mean energy is 33 meV. That makes the band 0.17 eV wide at half its height in the cold, and 0.23 eV at 300 K. The two states' parabolas cross 2.4 eV up, which is the classical barrier to capture without light. Any error in HSE06's gap passes into these energies. Stiff modes rule the phonons' mean energy, and far softer ones the atoms' motion, so that Huang–Rhys factor can't be trusted. In our tests of an earlier version of this method in GaN, emission peaks were 0.15 to 0.9 eV too low, or 4 to 26% of its gap.", "The chemical potentials rest on energies at 0 K in r²SCAN+rVV10, by our DFT code, of the elements, the host and any competing phases, each relaxed within its symmetry and searched for lower magnetic states in small cells. Those phases were picked from lists of known and predicted crystals by earlier calculations and learned potentials' estimates, so one may have been missed. Unmeasured cells that seem to be only the host with a little of the guest weren't counted."], "on HSE06": ["Our DFT code then relaxed the perfect cell and four of the defect's structures in HSE06, on the same lattice but without dispersion forces. The perfect cell's atoms moved by up to 0.04 Å, which gained 0.12 eV, and the defect's structures were given the same moves beforehand. The valence-band top and the gap of 2.04 eV are HSE06's by our DFT code for the crystal's own cell, whose atoms were relaxed likewise, but on a k-mesh and with its symmetry kept. That widened the gap by 0.04 eV.", "At each structure's end our DFT code searched for a lower electronic state, with the net spin free. The atoms were held in that search, so it can miss a state that is lower only once they have moved. For the states that count it found none more than 0.03 eV lower.", "With r²SCAN+rVV10, VASP also relaxed the states that are stable or nearly so in a larger supercell, of 120 atoms whose images lie 15.7 Å apart, and corrected them likewise. That changed their energies by −0.04 eV at +1, −0.01 eV at 0 and −0.04 eV at −1. In that cell they and the perfect crystal were last relaxed with four k-points in place of one, which by itself changed their energies by up to 0.03 eV, except that a state with a trapped or a widely spread carrier kept one, and takes that change from a state without it. HSE06 wasn't run in that cell, and its energies at those charges are given the same changes. Any other charge takes the change of the nearest one that was repeated without a trapped carrier. Where its own hole is spread and not trapped, that state takes the change of the one without it.", "Counting from the valence-band top, the study from r²SCAN+rVV10's energies, in HSE06's gap of 2.00 eV on r²SCAN's structure, has (+1/0) at 0.56 eV; (0/−1) at 1.41 eV.", "At a charge of −1, it has 3 Se at 1.82 to 1.90 Å, where As had 3 Se at 2.40 to 2.43 Å, and lies 1.1 Å off the site. At a charge of 0, with one unpaired electron and 43% of the atoms' spin on one C, it has 3 Se at 1.88 Å, where As had 3 Se at 2.40 to 2.43 Å, and lies 1.0 Å off the site. At a charge of +1, it has 3 Se at 1.85 Å, where As had 3 Se at 2.40 to 2.43 Å, and lies 0.9 Å off the site.", "The defect's own relaxation in HSE06 gained 0.02 eV at +1, 0.03 eV at 0 and 0.02 eV at −1.", "Of that relaxation, 0.04 eV is the correction for the cell's size, mostly for the ions' polarisation beyond it. The motion and its forces are only those within the cell. By the forces that set off that motion, the phonons' mean energy is 36 meV. That makes the band 0.20 eV wide at half its height in the cold, and 0.26 eV at 300 K. The two states' parabolas cross 2.1 eV up, which is the classical barrier to capture without light. Any error in HSE06's gap passes into these energies. Stiff modes rule the phonons' mean energy, and far softer ones the atoms' motion, so that Huang–Rhys factor can't be trusted. This hybrid's light, as it's calculated here, wasn't checked against measurement."], "on DD-RSH-CAM": ["Our DFT code then relaxed the perfect cell and four of the defect's structures in DD-RSH-CAM, on the same lattice but without dispersion forces. The perfect cell's atoms moved by up to 0.04 Å, which gained 0.12 eV, and the defect's structures were given the same moves beforehand. The valence-band top and the gap of 2.16 eV are DD-RSH-CAM's by our DFT code for the crystal's own cell, whose atoms were relaxed likewise, but on a k-mesh and with its symmetry kept. That widened the gap by 0.04 eV. DD-RSH-CAM's share of exact exchange falls from 100% at short range to 11% at long range, which is the inverse of the crystal's electronic permittivity, and is half way between at 0.4 Å.", "At each structure's end our DFT code searched for a lower electronic state, with the net spin free. The atoms were held in that search, so it can miss a state that is lower only once they have moved. For the states that count it found none more than 0.03 eV lower.", "With r²SCAN+rVV10, VASP also relaxed the states that are stable or nearly so in a larger supercell, of 120 atoms whose images lie 15.7 Å apart, and corrected them likewise. That changed their energies by −0.04 eV at +1, −0.01 eV at 0 and −0.04 eV at −1. In that cell they and the perfect crystal were last relaxed with four k-points in place of one, which by itself changed their energies by up to 0.03 eV, except that a state with a trapped or a widely spread carrier kept one, and takes that change from a state without it. DD-RSH-CAM wasn't run in that cell, and its energies at those charges are given the same changes. Any other charge takes the change of the nearest one that was repeated without a trapped carrier. Where its own hole is spread and not trapped, that state takes the change of the one without it.", "Counting from the valence-band top, the study from r²SCAN+rVV10's energies, in HSE06's gap of 2.0 eV, has (+1/0) at 0.56 eV; (0/−1) at 1.41 eV. That puts (+1/0) 1.43 eV and (0/−1) 0.59 eV below HSE06's conduction-band bottom.", "At a charge of −1, it has 3 Se at 1.82 to 1.90 Å, where As had 3 Se at 2.39 to 2.43 Å, and lies 1.1 Å off the site. At a charge of 0, with one unpaired electron and 46% of the atoms' spin on one C, it has 3 Se at 1.88 Å, where As had 3 Se at 2.39 to 2.43 Å, and lies 1.0 Å off the site. At a charge of +1, it has 3 Se at 1.85 Å, where As had 3 Se at 2.39 to 2.43 Å, and lies 0.9 Å off the site.", "The defect's own relaxation in DD-RSH-CAM gained 0.02 eV at +1, 0.02 eV at 0 and 0.02 eV at −1.", "Of that relaxation, 0.04 eV is the correction for the cell's size, mostly for the ions' polarisation beyond it. The motion and its forces are only those within the cell. By the forces that set off that motion, the phonons' mean energy is 35 meV. That makes the band 0.20 eV wide at half its height in the cold, and 0.26 eV at 300 K. The two states' parabolas cross 2.3 eV up, which is the classical barrier to capture without light. Any error in DD-RSH-CAM's gap passes into these energies. Stiff modes rule the phonons' mean energy, and far softer ones the atoms' motion, so that Huang–Rhys factor can't be trusted. This hybrid's light, as it's calculated here, wasn't checked against measurement."]}, "run_times": ["HSE06 single point, with a search for lower states, in our DFT code, 2 runs (60 atoms): 500 to 539 s each on 8 vCPUs (AMD EPYC).", "HSE06 relaxation, with a search for lower states, in our DFT code, 5 runs (60 atoms): 605 to 1,248 s each on 8 vCPUs (AMD EPYC, Intel Xeon).", "HSE06 band edges of the host in our DFT code, 2 runs (20 atoms): 71 to 85 s each on 16 vCPUs (AMD EPYC, Intel Xeon).", "HSE06 relaxation of the host's own cell in our DFT code (20 atoms): 133 s on 8 vCPUs (Intel Xeon).", "DD-RSH-CAM single point, with a search for lower states, in our DFT code, 2 runs (60 atoms): 849 to 1,065 s each on 8 vCPUs (Intel Xeon).", "DD-RSH-CAM relaxation, with a search for lower states, in our DFT code, 5 runs (60 atoms): 1,019 to 4,379 s each on 8 vCPUs (AMD EPYC, Intel Xeon).", "DD-RSH-CAM band edges of the host in our DFT code, 2 runs (20 atoms): 46 to 106 s each on 16 vCPUs (AMD EPYC, Intel Xeon).", "DD-RSH-CAM relaxation of the host's own cell in our DFT code (20 atoms): 84 s on 8 vCPUs (AMD EPYC).", "HSE06 single point of a reference in our DFT code, 2 runs (2 to 4 atoms): 16 to 54 s each on 8 vCPUs (AMD EPYC).", "r²SCAN+rVV10 single point, with a search for lower states, in our DFT code, 4 runs (60 atoms): 84 to 423 s each on 8 vCPUs (AMD EPYC, Intel Xeon).", "r²SCAN+rVV10 single point of a reference in our DFT code, 2 runs (2 to 4 atoms): 7 to 10 s each on 8 vCPUs (Intel Xeon).", "G₀W₀ of the host in our DFT code (20 atoms): 68 s on 16 vCPUs (Intel Xeon).", "G₀W₀ of a doped supercell in our DFT code, 2 runs (60 atoms): 170 to 358 s each on 16 vCPUs (Intel Xeon)."]}